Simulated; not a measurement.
{"film": "amorphous La₂Hf₂O₇", "guest": "Cd", "charge": "+2", "method": "Plane-wave PAW DFT in our DFT code, at Γ, in fixed periodic cells with one added atom of the guest. Many starts were proposed by a learned potential, and r²SCAN found every structure here, with a cutoff of 330 eV, coarse grids and a held total spin. Energies are single points at those structures, with a free spin and the program's search for lower electronic states, in r²SCAN, r²SCAN+rVV10 and PBEsol at 570 eV, and in HSE06 and DD-PBE0 at 510 eV. (The cutoffs are smooth, and the program's warnings quote their upper ends, 10% higher.) Another method may prefer another site, spin or path than r²SCAN's. DD-PBE0 is PBE0 with 1/ε∞ of exact exchange, here 0.24. A full shell with a wide gap was tested for a magnetic state only in r²SCAN. There is no spin–orbit coupling, and no thermal or zero-point term. A cell's highest filled and lowest empty Kohn–Sham levels are given where they lie at the guest, shifted for its images, which can put them outside the gap.", "cells": "The film is modelled by 6 periodic cells, with no surface, which were chosen from 8 for a low energy and a wide gap. First the learned potential PET-MAD-S 1.6 quenched them from the melt at a median rate of about 80 K/ps, with springs to keep hot anions from pairing. r²SCAN, in an earlier build of our DFT code, then aged each by keeping whichever of over 100 local disturbances lowered it, and r²SCAN+rVV10 relaxed it to zero stress. This record uses 2 of them.", "check_against_measurements": "This film and charge haven't been checked. In the method's main check, which it missed, singly charged ions' barriers in SiO₂ and As₂Se₃ were about a quarter too low. Six looser comparisons were from 56% too low to 31% too high, and four disputed or doubtful measurements were missed by factors of 2 to 9.", "known_errors": "Cells' barriers scatter by a median 21% of their mean. A missed chain leaves a barrier too high, and a missed site too low. Searched twice as hard from another seed, 11 barriers under 2.8 eV moved by a mean of 7% (37% at worst). Higher ones are usually too high: 11 moved by a mean of 12% (39% at worst), mostly downwards. The RPA, at r²SCAN's structures, differed from 113 full shells' barriers by a mean of 4%, and VASP's r²SCAN from 14 barriers by 1%. In cells four times as large, 9 barriers at charge +1 moved by a mean of 1.4%, and 3 other saddles weren't found again. Real films have rarer and deeper traps, and other defects, than a few small cells do.", "film_alone": {"atoms_in_a_cell": {"Hf": 20, "La": 20, "O": 70}, "density_g_per_cm3": 7.73, "r²SCAN_permittivity_at_Γ_as_a_median_of_three_cells": {"static": 21.91, "optical": 4.13}, "gap_at_Γ_eV": {"r²SCAN": 4.1, "r²SCAN+rVV10": 4.03, "PBEsol": 3.6, "HSE06": 5.19, "DD-PBE0": 5.84}}, "definitions": "A cell's barrier is the highest top on the lowest chain of hops found that takes the guest from its lowest site to a site at least 10 Å away, and counts from the lowest site. The search, in r²SCAN, pulled the guest from the low sites in many directions, ran elastic bands between some of them, converged the saddles that mattered, and relaxed to both sides of each. The other methods were run only at the first site and r²SCAN's one or two highest tops, so they can miss their own highest. It's that atom's own barrier, with no field and no other defect. The charge is the whole cell's, and the barrier has no correction for its images. The film's strain energy is that of its atoms as they stand, with the guest taken away, over the untouched film. Its lasting change compares the last site with the first, each emptied and relaxed. Two of the film's atoms count as bonded up to 0.33 Å over their covalent radii's sum, unless both are Si, Ge, B or P and they share two or more N, O or C neighbours. A bond is listed as broken or made only if their distance also changes by over 0.5 Å, and a metal's contacts with metals, Si or Ge aren't listed.", "this_charge's_mean_energy_over_the_stablest_at_mid-gap_eV": {"r²SCAN": 0.0, "HSE06": 0.0}, "mean_barrier_eV": {"r²SCAN": 2.31, "r²SCAN+rVV10": 2.31, "PBEsol": 2.09, "HSE06": 2.34, "DD-PBE0": 2.35}, "methods_spread_percent_of_r²SCAN's": 11, "methods_agree_on_the_cells'_order": true, "rates": {"about": "log₁₀ of the rate a second of such a move, from each method's mean barrier, with an assumed prefactor of 10¹³ a second, no field, and the film and the charge unchanged. An error of 0.2 eV is 1.5 powers of ten at 400 °C.", "100 °C": {"r²SCAN": -18.2, "r²SCAN+rVV10": -18.2, "PBEsol": -15.2, "HSE06": -18.6, "DD-PBE0": -18.7, "r²SCAN's_slowest_and_fastest_cells": [-24.2, -12.1]}, "400 °C": {"r²SCAN": -4.3, "r²SCAN+rVV10": -4.3, "PBEsol": -2.6, "HSE06": -4.5, "DD-PBE0": -4.6, "r²SCAN's_slowest_and_fastest_cells": [-7.6, -0.9]}}, "by_cell": {"cell 1": {"search": "18 paths that a learned potential proposed, 175 pulls and 14 bands met 97 sites and 49 converged saddles, in 9,288 force calls, of which the last 3,731 gained little or nothing.", "barrier_eV": {"r²SCAN": 1.86, "r²SCAN+rVV10": 1.88, "PBEsol": 1.54, "HSE06": 1.77, "DD-PBE0": 1.79}, "r²SCAN": {"lowest_site": {"film's_bonds_changed": {"broken": {"Hf–O": 1, "La–O": 9}, "made": {"Hf–O": 1, "La–O": 7}}, "neighbours_Å": "O 2.15, O 2.23, O 2.30, O 2.31, O 2.38", "guest's_Bader_charge_e": 1.22, "cell's_moment_μB": 0, "film's_strain_energy_eV": 3.11, "atoms_within_3.6_Å_of_the_guest_xyz": "O 1.28 -1.69 0.36; O 0.57 1.86 -1.09; O -1.66 -0.12 -1.59; O -1.75 1.24 0.85; O 1.24 0.60 1.95; O -1.98 -1.97 0.65; Hf -2.95 -0.35 -0.11; O 3.04 0.09 -0.58; Hf 2.75 -0.59 1.34; La 0.76 2.82 1.29; La 0.28 -3.04 -1.17; Hf 2.54 1.77 -1.62; La -0.82 1.44 -3.13"}, "highest_top": {"distance_from_the_lowest_site_Å": 2.2, "film's_bonds_changed_since_then": {"broken": {"Hf–O": 1, "La–O": 7}, "made": {"Hf–O": 1, "La–O": 9}}, "neighbours_Å": "O 2.00, O 2.03, O 2.35, O 2.40, La 3.04", "guest's_Bader_charge_e": 1.17, "cell's_moment_μB": 0, "highest_filled_level": {"over_the_film's_valence_edge_eV": -0.26, "share_on_the_guest": 0.08}, "film's_strain_energy_eV": 3.91, "atoms_within_3.6_Å_of_the_guest_xyz": "O 1.42 0.59 -1.28; O -1.29 -0.69 1.41; O -0.70 -2.05 -0.91; O 0.24 2.02 1.28; O -2.58 1.04 -1.10; La 1.90 0.70 2.26; La -0.02 -0.66 -2.98; La -2.25 1.87 1.18; Hf -2.18 -2.39 0.44; O 1.82 -1.70 2.36; Hf 3.35 -0.20 -1.14"}, "hops": [{"top_eV": 1.86, "neighbours_at_the_top_Å": "O 2.00, O 2.03, O 2.35, O 2.40, La 3.04", "next_site_eV": 0.27, "neighbours_there_Å": "O 2.18, O 2.21, O 2.25, O 2.28", "guest_moves_Å": 4.5, "film's_largest_move_Å": 1.4, "lesser_sites_passed": 5}, {"top_eV": 1.26, "neighbours_at_the_top_Å": "O 2.02, O 2.06, O 2.69", "next_site_eV": 0.7, "neighbours_there_Å": "O 2.12, O 2.14, O 2.21, O 2.30, O 2.47", "guest_moves_Å": 2.5, "film's_largest_move_Å": 0.5}, {"top_eV": 1.07, "neighbours_at_the_top_Å": "O 2.02, O 2.04, O 2.21", "next_site_eV": 0.26, "neighbours_there_Å": "O 2.14, O 2.22, O 2.23, O 2.33, O 2.55", "guest_moves_Å": 2.6, "film's_largest_move_Å": 1.2, "lesser_sites_passed": 1}, {"top_eV": 0.99, "neighbours_at_the_top_Å": "O 2.00, O 2.08, O 2.13, O 2.62", "next_site_eV": 0.68, "neighbours_there_Å": "O 2.17, O 2.25, O 2.27, O 2.29, O 2.42", "guest_moves_Å": 2.6, "film's_largest_move_Å": 0.6}, {"top_eV": 0.97, "neighbours_at_the_top_Å": "O 2.16, O 2.21, O 2.24, O 2.28, La 3.10", "next_site_eV": 0.91, "neighbours_there_Å": "O 2.17, O 2.21, O 2.24, O 2.27, La 3.09", "guest_moves_Å": 1.5, "film's_largest_move_Å": 1.2, "lesser_sites_passed": 2}], "film's_bonds_changed_at_the_end": {"broken": {"La–O": 3}, "made": {"Hf–O": 1, "La–O": 2}}, "lasting_change_in_the_film_eV": -0.12}}, "cell 2": {"search": "4 paths that a learned potential proposed, 170 pulls and 8 bands met 71 sites and 20 converged saddles, in 7,447 force calls, of which the last 3,806 gained little or nothing.", "barrier_eV": {"r²SCAN": 2.75, "r²SCAN+rVV10": 2.75, "PBEsol": 2.64, "HSE06": 2.91, "DD-PBE0": 2.91}, "r²SCAN": {"lowest_site": {"film's_bonds_changed": {"broken": {"Hf–O": 1, "La–O": 7}, "made": {"Hf–O": 3, "La–O": 8}}, "neighbours_Å": "O 2.17, O 2.20, O 2.25, O 2.34, O 2.44", "guest's_Bader_charge_e": 1.23, "cell's_moment_μB": 0, "film's_strain_energy_eV": 2.3, "atoms_within_3.6_Å_of_the_guest_xyz": "O -1.82 -0.46 -1.09; O 1.16 1.78 -0.57; O 1.16 -1.72 -0.86; O -0.26 -1.77 1.50; O -0.71 1.30 1.95; La -2.88 0.40 1.05; La 2.38 -0.09 -2.05; O -2.17 2.14 -0.75; Hf 0.58 -3.20 0.38; La 0.61 -0.24 3.24; O 0.50 0.72 -3.32"}, "highest_top": {"distance_from_the_lowest_site_Å": 3.4, "film's_bonds_changed_since_then": {"broken": {"Hf–O": 4, "La–O": 9}, "made": {"Hf–O": 2, "La–O": 11}}, "neighbours_Å": "O 2.01, O 2.01, O 2.47, La 2.94", "guest's_Bader_charge_e": 1.17, "cell's_moment_μB": 0, "lowest_empty_level": {"over_the_film's_valence_edge_eV": 3.47, "share_on_the_guest": 0.25}, "film's_strain_energy_eV": 4.06, "atoms_within_3.6_Å_of_the_guest_xyz": "O -1.74 -1.00 -0.05; O 1.95 0.37 -0.35; O 1.10 -0.98 1.98; O 0.24 2.69 0.48; O 0.17 0.11 -2.78; La -0.60 2.26 -1.78; La -0.42 -2.79 1.08; O -2.23 1.92 0.73; O 1.68 -2.68 -0.17; Hf 2.80 -1.28 0.83; O -1.50 -1.32 2.90; La 2.57 2.37 0.69"}, "hops": [{"top_eV": 0.55, "neighbours_at_the_top_Å": "O 2.15, O 2.17, O 2.24, O 2.39, O 2.61", "next_site_eV": 0.11, "neighbours_there_Å": "O 2.17, O 2.19, O 2.26, O 2.37, O 2.51", "guest_moves_Å": 0.1, "film's_largest_move_Å": 1.1, "lesser_sites_passed": 2}, {"top_eV": 2.75, "neighbours_at_the_top_Å": "O 2.01, O 2.01, O 2.47, La 2.94", "next_site_eV": 2.28, "neighbours_there_Å": "O 2.23, O 2.23, O 2.25, O 2.27, O 2.46, La 3.04, La 3.05, La 3.16", "guest_moves_Å": 4.5, "film's_largest_move_Å": 0.8, "lesser_sites_passed": 1}, {"top_eV": 2.54, "neighbours_at_the_top_Å": "O 2.20, O 2.28, O 2.29, O 2.31, O 2.32, La 3.05, La 3.11", "next_site_eV": 2.22, "neighbours_there_Å": "O 2.19, O 2.24, O 2.26, O 2.27, O 2.28, La 3.04", "guest_moves_Å": 0.2, "film's_largest_move_Å": 1.5, "lesser_sites_passed": 1}, {"top_eV": 2.68, "neighbours_at_the_top_Å": "O 2.20, O 2.23, O 2.31, O 2.40, O 2.41, La 2.97, La 2.97", "next_site_eV": 1.98, "neighbours_there_Å": "O 2.16, O 2.21, O 2.24, O 2.38, O 2.48, O 2.59", "guest_moves_Å": 3.3, "film's_largest_move_Å": 0.6, "lesser_sites_passed": 1}, {"top_eV": 2.32, "neighbours_at_the_top_Å": "O 2.09, O 2.10, O 2.28, O 2.44, O 2.64", "next_site_eV": 1.15, "neighbours_there_Å": "O 2.07, O 2.17, O 2.29, O 2.31, O 2.49, O 2.64", "guest_moves_Å": 3.3, "film's_largest_move_Å": 0.7}, {"top_eV": 2.26, "neighbours_at_the_top_Å": "O 2.04, O 2.14, O 2.24, O 2.38, La 3.14", "next_site_eV": 2.19, "neighbours_there_Å": "O 2.13, O 2.19, O 2.27, O 2.35, O 2.38", "guest_moves_Å": 2.6, "film's_largest_move_Å": 1.1, "lesser_sites_passed": 1}], "film's_bonds_changed_at_the_end": {"broken": {"Hf–O": 3, "La–O": 12}, "made": {"Hf–O": 1, "La–O": 10}}, "lasting_change_in_the_film_eV": 0.08}}}, "run_times": ["further relaxations at one charge, in r²SCAN at the searches' cutoff, in our DFT code, 2 runs (111 atoms): 106 to 111 s each on one H100.", "a stretch of the search for hops, in r²SCAN at the searches' cutoff, in our DFT code, 4 runs (111 atoms): 441 to 533 s each on one H100.", "searches for saddles and their ends with a learned potential, and not DFT, 4 runs (111 atoms): 325 to 506 s each on one shared H100.", "saddles from proposed paths, in r²SCAN at the searches' cutoff, in our DFT code, 2 runs (111 atoms): 70 to 322 s each on one H100.", "bands that could complete a lower chain, in r²SCAN at the searches' cutoff, in our DFT code, 2 runs (111 atoms): 26 to 28 s each on one H100.", "single points in r²SCAN, with the search for lower states, in our DFT code, 8 runs (110 to 111 atoms): 355 to 1,042 s each on 8 vCPUs (AMD EPYC 9755).", "single points in r²SCAN, then r²SCAN+rVV10, then PBEsol, with the search for lower states, in our DFT code, 5 runs (111 atoms): 268 to 336 s each on 8 vCPUs (AMD EPYC 9755).", "single points in HSE06, then DD-PBE0, with the search for lower states, in our DFT code, 5 runs (111 atoms): 19 to 25 s each on one H100.", "relaxations of the film with the guest taken out, in r²SCAN at the searches' cutoff, in our DFT code, 2 runs (110 atoms): 718 to 973 s each on 4 vCPUs (AMD EPYC 9755)."]}